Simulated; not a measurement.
{"formula": "PtTe2", "space_group": "P-3m1", "property": "optical response and colour of a metal", "method": {"name": "r²SCAN+rVV10", "program": "dft", "known_error": "In our tests on 21 metals, its reflectance near 633 nm missed the measured one by 4 percentage points in the median, but by 19 to 28 in copper, TiN and AuAl₂, and in an earlier test by 38 in VN."}, "notes": ["The spectrum is that of independent particles, without local fields or spin–orbit coupling. The free electrons' damping isn't calculated, but taken as 0.1 eV. The transitions between bands are smeared by 0.1 eV, and their lifetimes, which would smooth peaks and dips, are left out.", "A reflectance is a flat surface's at normal incidence, and the colour is that of its mirror reflection in daylight. They and ε are means over polarisations. The film is free-standing and has that mean ε, and the sunlight is AM1.5G. The sphere is far smaller than the wavelength, and a value for a range is a mean over photon energy.", "Local fields would change ε most for light polarised perpendicular to its layers.", "The lowest plasmon is taken as the first energy at which ε₁ rises through zero with an ε₂ under 2, or under 5 if that zero is sharp. The strongest peak of energy loss can lie far higher. Over 8 eV ε₁ often grazes zero, so the plasmon can be many eV wide, and another zero could have counted. Its energy hasn't been tested against measurement."], "structure": {"cell": {"a": 4.041, "c": 5.301}, "sites": [["Pt", "1a", 0, 0, 0], ["Te", "2d", "1/3", "2/3", 0.2569]], "relaxed_in": "r²SCAN+rVV10", "starting_structure": "a measured one from the Crystallography Open Database"}, "values": {"unscreened_plasma_energy_of_free_electrons_eV": 4.12, "least_unscreened_plasma_energy_over_polarisations_eV": 4.0, "polarisation_of_plasmon_and_onset": "none, as they are those of the mean ε", "lowest_plasmon_eV": 19.28, "interband_onset_eV": null, "reflectance_percent": {"450 nm": 64, "550 nm": 65, "633 nm": 61, "650 nm": 61}, "permittivity_at_633_nm": {"ε1": -2.2, "ε2": 29}, "interband_ε2": {"0.5 eV": 23, "0.75 eV": 40, "1 eV": 42, "1.25 eV": 35, "1.5 eV": 33, "2 eV": 29, "3 eV": 11, "5 eV": 6.2}, "plasmonic_quality_−ε1/ε2_at_633_nm": 0.07, "colour_CIELAB": {"L*": 84, "a*": -3, "b*": 1, "C*": 3}, "sunlight_absorbed_by_an_opaque_piece_percent": 38, "daylight_through_a_10_nm_film_percent": 16, "width_of_hyperbolic_range_eV": 0.0, "absorption_of_a_small_sphere_in_water_um2_per_um3": {"400 to 700 nm": 14, "700 to 1350 nm": 4.1}, "mean_interband_ε2_from_800_to_2500_nm": 37}, "measured": ["The measured plasma energy is 3.43 eV, in the basal plane, at 10 K, from infrared reflectivity, on a single crystal (Lee et al., arXiv:2610.30978, 2026).", "Measured: plasma energy 3.43 eV (in the basal plane, 10 K, Drude-Lorentz fit to infrared conductivity)."], "ground_state": {"method": "r²SCAN+rVV10", "program": "dft", "energy_above_hull_meV_per_atom": 0, "magnetic_order": "none"}, "notes_on_the_results": {"notes": ["The free electrons' plasma energy is 4.12 eV (4.2 across c and 4.0 along c). The mean ε₁ first rises through zero at 0.55 eV, but with an ε₂ of 38 that is too damped to count as a plasmon. The lowest zero that is sharp, or has little loss, is the plasmon at 19.28 eV.", "Up to 8 eV, the mean ε₂ of the transitions between bands has local peaks of 46 at 0.9 eV and 8.4 at 4.5 eV. It is already over 1 at 0.3 eV, the lowest energy that is looked at, so no onset is given. A clear window, in which it stays under 1 just above the plasmon, is looked for only where the plasmon lies under 5 eV.", "At 633 nm, by axis, ε is −6.7 + 30i across c and 6.8 + 27i along c. Depending on the polarisation, it reflects 64% across c and 55% along c, a contrast of 9 points.", "Between 0.5 and 5 eV, a small sphere of it in water absorbs with its most prominent peak at 3.84 eV, where its cross-section for each volume is 65 μm² per μm³ and ε is −2.3 + 5.9i for the polarisation that absorbs most. The sphere's plasmon needs ε₁ near −3.5 and a small ε₂.", "From 5.28 eV to 6.28 eV, ε₁ is negative for one polarisation and positive for another, and that is the widest of several such stretches. But to count as hyperbolic it has to be larger in size than ε₂ in both, and no such range is 0.05 eV wide. Within that stretch it comes nearest at 5.44 eV, where ε is 0.19 + 6.1i across c and −1.1 + 6.3i along c."]}, "run_times": {"this_property": ["r²SCAN+rVV10 single point with independent-particle optics (3 atoms, 972 k-points, 27 empty bands): 4.0 min on 4 vCPUs (AMD EPYC)."]}}